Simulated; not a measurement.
{"molecule": "FeI2(CO)4", "what": "How tetracarbonyldiiodoiron ionises, takes up an electron and breaks into ions, in the gas", "formula": "C4FeI2O4", "ligands": {"CO": "carbonyl"}, "about": "Each species is calculated as one molecule in vacuum, in its lowest form found. Molecules are chosen to fill series, and some have never been made.", "series": ["The ions of Fe(CO)4X2, in the gas", "The ions of FeIₙ(CO)4, in the gas", "The ions of FeI2(CO)ₙ, in the gas", "Ions by the loss of X from Fe(CO)4X2, in the gas", "Ions by the loss of I from FeI2(CO)ₙ, in the gas", "Ions by the loss of CO from Fe(CO)4X2, in the gas", "Ions by the loss of CO from FeIₙ(CO)4, in the gas", "Ions by the loss of CO from FeI2(CO)ₙ, in the gas"], "method": {"program": "PySCF 2.15.1, with density fitting. Our own code converges most of its orbitals, by direct minimisation, moves the atoms, and does some of its sums in a faster order.", "structures": "Relaxed in ωB97X-D3(BJ) and def2-TZVP (def2-SVP on C and H past 12 atoms), with core potentials beyond Kr, and with diffuse s and p functions for an anion. Differences of its forces gave the harmonic vibrations. Hirshfeld's charges and spins rest on spherical, spin-restricted Hartree–Fock atoms in their ground configurations, with fractional fillings.", "search": "A neutral's shapes, conformers and spins were searched with the learned potential OrbMol-v2, and then with DFT. Each ion was relaxed in its likely spins, first in def2-SVP, from the neutral's structure, from forms that the potential proposed and, with up to 8 atoms, from stretched and bent ones. It's the lowest form that any start reached, even if its bonds changed. Other isomers weren't searched for, and may lie lower. For FeI2(CO)4⁻, a low form with other bonds that the search had passed over was then tried in ωB97M-V. Whatever its spin, such a further form is given only if, with the shared terms, it's over 0.05 eV below the first in ωB97M-V, and below it in another functional too.", "energies": "Differences of single points on those structures, with all electrons and scalar relativity (X2C), in x2c-TZVPPall with diffuse s, p and d functions (on H, x2c-TZVPall with a diffuse s). Each electronic state is the lowest found in ωB97X-D3(BJ), and the other methods start from it. Open shells are unrestricted, and so is a singlet where that was found to lower it. The main method is ωB97M-V, whose VV10 term is added after convergence, and B2GP-PLYP is a double hybrid. Each species has the spin that is lowest in ωB97M-V, unless all three other functionals put another lower. PBE0, and r²SCAN more so, tend to spread a hole or an extra electron too widely, which makes such ions too stable. An anion counts only if it holds its electron, in ωB97M-V and at its own structure, since the energy of one that doesn't depends on the basis.", "shared_terms": "Every method's value includes the same spin–orbit shift, from two-component X2C with Boettger's screening, in a split-valence basis, with 30% exact and 70% non-collinear Slater exchange, whose spin part is scaled where a transition metal's spin would otherwise change. In tests that scaling itself lowered a state by up to 0.14 eV (2% of an ionisation energy), and which states had it isn't recorded. The shift can also miss much of a degenerate level's lowering, which matters most in small radicals of heavy metals. Adiabatic values and thresholds are for 0 K, with the same unscaled zero-point energies. Vertical ones have none. An affinity is positive where the anion lies below the neutral.", "neutrals_whose_search_was_refined_in_PBE0-D3(BJ)_in_dft": ["CO"]}, "checks_against_measurements": ["On 24 measured vertical ionisation energies of transition metals' compounds (d⁰ and d¹⁰ halides and oxides, metallocenes and two carbonyls), ωB97M-V is off by a mean of 0.22 eV (2.3%), which passes the limit of 5% that was set beforehand, as do its trends. It had no case like this one, so this counts as unchecked.", "On 23 measured adiabatic ionisation energies of transition metals' compounds (small oxides, carbonyls, Cp compounds and three monofluorides), ωB97M-V is off by a mean of 0.22 eV (2.9%), which passes the limit of 5% that was set beforehand, as do its trends. It had no case like this one, so this counts as unchecked.", "On 36 measured adiabatic electron affinities of transition metals' compounds (mostly oxides and carbonyls, with only two halides), ωB97M-V is off by a mean of 0.20 eV (9.8%), which passes the limit of 12% that was set beforehand, as do its trends. It had no case like this one, so this counts as unchecked.", "On 14 measured vertical detachment energies (two thirds of them of metal halides' closed-shell anions), ωB97M-V is off by a mean of 0.13 eV (2.7%), but that is too few to judge. It gave no value for 1 more. Its mean signed error is -2.0%, and its largest is 0.22 eV. Its differences between related molecules are 17% off, and 5 of the 5 that are clearly not zero have the right sign. The other methods' mean errors are PBE0-D3(BJ) 11.1% on 14, r²SCAN-D4 15.0% on 14, B2GP-PLYP-D3(BJ) 5.4% on 14, CCSD(T) 1.2% on 14.", "On 16 measured thresholds of dissociative ionisation (of halomethanes, three hydrides and three carbonyls), ωB97M-V is off by a mean of 0.25 eV (2.1%), which passes the limit of 3% that was set beforehand, as do its trends. It had no case like this one, so this counts as unchecked.", "Vertical affinities and the other thresholds have no check of their own."], "check_of_the_search": "120 of these molecules, of up to 25 atoms, were drawn at random and calculated again from other starts, with twice the search. Of 63 main-group ones, 59 kept their ionisation energies and adiabatic affinity within 0.05 eV (about 0.5% of an ionisation energy), and in 1 a value changed by over 0.2 eV or only one search found the ion. Of 57 with a transition metal, 54 kept their ionisation energies and adiabatic affinity within 0.05 eV (about 0.5% of an ionisation energy), and in none a value changed by over 0.2 eV or only one search found the ion.", "check_in_a_second_code": "Psi4 1.11 repeated ωB97M-V's single points for 56 small molecules drawn at random, from its own first guess and with no search for the electronic state. Of 99 adiabatic ionisation energies and affinities, 88 agree within 0.02 eV (about 0.2% of an ionisation energy, or 1% of an affinity), and 9 differ by over 0.1 eV. In 8 of those Psi4's total energies are the higher, as they would be if it stopped in a higher state. The median difference is 0.3 meV. ", "doubts": ["ωB97X-D3(BJ)'s bonds from iodine to heavy atoms are often 1 to 2% shorter than PBE0-D3(BJ)'s, and probably too short and stiff. We estimate that this lowers every method's vertical affinity and detachment energy by about 0.05 eV for each iodine, and by up to 0.3 eV (10 to 17%) in SnI4.", "Some of these results are doubtful; see the notes after them."], "ionisation": {"vertical_ionisation_energy": {"eV": {"ωB97M-V": 8.73, "PBE0-D3(BJ)": 8.36, "r²SCAN-D4": 8.19, "B2GP-PLYP-D3(BJ)": 8.75}, "agreement": "They agree on its sign, and span 0.56 eV (6% of ωB97M-V's).", "of_which_eV": {"spin–orbit": -0.22}}, "adiabatic_ionisation_energy": {"the_ion_is": "rearranged", "eV": {"ωB97M-V": 8.17, "PBE0-D3(BJ)": 8.09, "r²SCAN-D4": 8.11, "B2GP-PLYP-D3(BJ)": 8.17}, "agreement": "They agree on its sign, and span 0.08 eV (1% of ωB97M-V's).", "of_which_eV": {"zero-point": 0.0, "spin–orbit": -0.05}}, "the_ion's_relaxation_from_the_neutral's_structure_in_ωB97M-V_eV": -0.73, "the_orbital_that_is_emptied_in_ωB97M-V": {"percent_on": {"Fe 3d": 64, "I 5p": 34}, "rms_radius_Å": 1.9, "without_that_electron_it_is_a": "doublet"}, "notes": ["FeI2(CO)4⁺ has 1 new I–I contact at a bonding distance (3.03 Å).", "A spectrum is unlikely to show the adiabatic value, since that form is so unlike the neutral, and a barrier may lie between them.", "In the search's def2-SVP, the lowest form with the neutral's bonds is a doublet 0.7 eV higher, which may not be a minimum."]}, "attachment": {"vertical_electron_affinity": {"eV": {"ωB97M-V": 1.71, "PBE0-D3(BJ)": 1.91, "r²SCAN-D4": 1.83, "B2GP-PLYP-D3(BJ)": 1.98}, "agreement": "They agree on its sign, and span 0.27 eV (16% of ωB97M-V's).", "of_which_eV": {"spin–orbit": -0.03}}, "adiabatic_electron_affinity": {"eV": {"ωB97M-V": 2.38, "PBE0-D3(BJ)": 2.58, "r²SCAN-D4": 2.6, "B2GP-PLYP-D3(BJ)": 2.66}, "agreement": "They agree on its sign, and span 0.28 eV (12% of ωB97M-V's).", "of_which_eV": {"zero-point": 0.04, "spin–orbit": -0.02}}, "anion's_vertical_detachment_energy": {"eV": {"ωB97M-V": 3.37, "PBE0-D3(BJ)": 3.46, "r²SCAN-D4": 3.3, "B2GP-PLYP-D3(BJ)": 3.79}, "agreement": "They agree on its sign, and span 0.49 eV (15% of ωB97M-V's).", "of_which_eV": {"spin–orbit": -0.06}}, "the_ion's_relaxation_from_the_neutral's_structure_in_ωB97M-V_eV": -0.63, "the_extra_electron's_orbital_in_the_relaxed_anion_in_ωB97M-V": {"percent_on": {"Fe 3d": 62, "I 5p": 30}, "rms_radius_Å": 2.1, "without_that_electron_it_is_a": "singlet"}}, "breaking": {"a_threshold_is": "The least energy that an electron has to bring, for two parts at rest in their lowest forms. An ion can appear later than that, since no barrier or rate of breaking is calculated, and attachment happens only at the molecule's resonances, which aren't calculated either. A negative threshold means that the step gives out energy. To break a bond into neutrals or an ion pair, an electron usually has to excite the molecule first, which can take several eV more than the energy given. Only the breaks that are listed were calculated, and another, such as one within a ligand or the loss of H2 or HX, may need less.", "breaks": [{"parts": [{"species": "FeI(CO)4", "name": "tetracarbonyliodoiron", "spins": {"FeI(CO)4": "doublet", "FeI(CO)4⁺": "singlet", "FeI(CO)4⁻": "singlet"}, "in_ωB97M-V_eV": {"adiabatic ionisation energy": 7.88, "adiabatic electron affinity": 2.4}}, {"species": "I", "name": "iodine atom", "spins": {"I": "doublet", "I⁺": "triplet", "I⁻": "singlet"}, "in_ωB97M-V_eV": {"adiabatic ionisation energy": 10.32, "adiabatic electron affinity": 2.92}}], "thresholds": [{"bond dissociation energy at 0 K": "FeI2(CO)4 → FeI(CO)4 + I", "eV": {"ωB97M-V": 1.72, "PBE0-D3(BJ)": 1.58, "r²SCAN-D4": 1.48, "B2GP-PLYP-D3(BJ)": 1.04}, "agreement": "They agree on its sign, and span 0.68 eV (40% of ωB97M-V's).", "of_which_eV": {"zero-point": -0.05, "spin–orbit": -0.28}}, {"dissociative ionisation": "e⁻ + FeI2(CO)4 → FeI(CO)4⁺ + I + 2 e⁻", "eV": {"ωB97M-V": 9.6, "PBE0-D3(BJ)": 9.69, "r²SCAN-D4": 9.68, "B2GP-PLYP-D3(BJ)": 9.8}, "agreement": "They agree on its sign, and span 0.20 eV (2% of ωB97M-V's).", "of_which_eV": {"zero-point": -0.03, "spin–orbit": -0.31}, "dissociation_energy_of_FeI2(CO)4⁺_into_these_in_ωB97M-V_eV": 1.42}, {"dissociative ionisation": "e⁻ + FeI2(CO)4 → FeI(CO)4 + I⁺ + 2 e⁻", "eV": {"ωB97M-V": 12.04, "PBE0-D3(BJ)": 11.95, "r²SCAN-D4": 11.86, "B2GP-PLYP-D3(BJ)": 11.31}, "agreement": "They agree on its sign, and span 0.73 eV (6% of ωB97M-V's).", "of_which_eV": {"zero-point": -0.05, "spin–orbit": -0.49}, "dissociation_energy_of_FeI2(CO)4⁺_into_these_in_ωB97M-V_eV": 3.87}, {"dissociative attachment": "e⁻ + FeI2(CO)4 → FeI(CO)4⁻ + I", "eV": {"ωB97M-V": -0.69, "PBE0-D3(BJ)": -1.0, "r²SCAN-D4": -1.44, "B2GP-PLYP-D3(BJ)": -3.0}, "agreement": "They agree on its sign, and span 2.31 eV (335% of ωB97M-V's).", "of_which_eV": {"zero-point": -0.04, "spin–orbit": -0.27}, "dissociation_energy_of_FeI2(CO)4⁻_into_these_in_ωB97M-V_eV": 1.7}, {"dissociative attachment": "e⁻ + FeI2(CO)4 → FeI(CO)4 + I⁻", "eV": {"ωB97M-V": -1.21, "PBE0-D3(BJ)": -1.38, "r²SCAN-D4": -1.53, "B2GP-PLYP-D3(BJ)": -1.87}, "agreement": "They agree on its sign, and span 0.66 eV (55% of ωB97M-V's).", "of_which_eV": {"zero-point": -0.05, "spin–orbit": 0.03}, "dissociation_energy_of_FeI2(CO)4⁻_into_these_in_ωB97M-V_eV": 1.18}, {"ion pair": "e⁻ + FeI2(CO)4 → FeI(CO)4⁺ + I⁻ + e⁻", "eV": {"ωB97M-V": 6.67, "PBE0-D3(BJ)": 6.72, "r²SCAN-D4": 6.68, "B2GP-PLYP-D3(BJ)": 6.88}, "agreement": "They agree on its sign, and span 0.21 eV (3% of ωB97M-V's).", "of_which_eV": {"zero-point": -0.03, "spin–orbit": 0.0}}]}, {"parts": [{"species": "FeI2(CO)3", "name": "tricarbonyldiiodoiron", "spins": {"FeI2(CO)3": "triplet", "FeI2(CO)3⁺": "doublet", "FeI2(CO)3⁻": "doublet"}, "in_ωB97M-V_eV": {"adiabatic ionisation energy, to FeI2(CO)3⁺ (rearranged)": 8.64, "adiabatic electron affinity": 3.16}, "notes": ["FeI2(CO)3⁺ has 1 new I–I contact at a bonding distance (3.04 Å)."]}, {"species": "CO", "name": "carbon monoxide", "spins": {"CO": "singlet", "CO⁺": "doublet"}, "in_ωB97M-V_eV": {"adiabatic ionisation energy": 14.21}, "notes": ["No form of CO⁻ was found that holds its electron and lies less than 1 eV above CO, in ωB97X-D3(BJ) and without zero-point energy."]}], "thresholds": [{"bond dissociation energy at 0 K": "FeI2(CO)4 → FeI2(CO)3 + CO", "eV": {"ωB97M-V": 1.05, "PBE0-D3(BJ)": 1.14, "r²SCAN-D4": 1.54, "B2GP-PLYP-D3(BJ)": 1.56}, "agreement": "They agree on its sign, and span 0.51 eV (49% of ωB97M-V's).", "of_which_eV": {"zero-point": -0.15, "spin–orbit": -0.01}}, {"dissociative ionisation": "e⁻ + FeI2(CO)4 → FeI2(CO)3⁺ (rearranged) + CO + 2 e⁻", "eV": {"ωB97M-V": 9.7, "PBE0-D3(BJ)": 9.77, "r²SCAN-D4": 10.24, "B2GP-PLYP-D3(BJ)": 10.22}, "agreement": "They agree on its sign, and span 0.54 eV (6% of ωB97M-V's).", "of_which_eV": {"zero-point": -0.16}, "dissociation_energy_of_FeI2(CO)4⁺_into_these_in_ωB97M-V_eV": 1.47}, {"dissociative ionisation": "e⁻ + FeI2(CO)4 → FeI2(CO)3 + CO⁺ + 2 e⁻", "eV": {"ωB97M-V": 15.26, "PBE0-D3(BJ)": 15.12, "r²SCAN-D4": 15.38, "B2GP-PLYP-D3(BJ)": 15.59}, "agreement": "They agree on its sign, and span 0.47 eV (3% of ωB97M-V's).", "of_which_eV": {"zero-point": -0.15, "spin–orbit": -0.01}, "dissociation_energy_of_FeI2(CO)4⁺_into_these_in_ωB97M-V_eV": 7.09}, {"dissociative attachment": "e⁻ + FeI2(CO)4 → FeI2(CO)3⁻ + CO", "eV": {"ωB97M-V": -2.11, "PBE0-D3(BJ)": -2.18, "r²SCAN-D4": -2.19, "B2GP-PLYP-D3(BJ)": -2.59}, "agreement": "They agree on its sign, and span 0.48 eV (23% of ωB97M-V's).", "of_which_eV": {"zero-point": -0.13, "spin–orbit": 0.02}, "dissociation_energy_of_FeI2(CO)4⁻_into_these_in_ωB97M-V_eV": 0.27}, {"ion pair": "e⁻ + FeI2(CO)4 → FeI2(CO)3⁻ + CO⁺ + e⁻", "eV": {"ωB97M-V": 12.1, "PBE0-D3(BJ)": 11.8, "r²SCAN-D4": 11.65, "B2GP-PLYP-D3(BJ)": 11.43}, "agreement": "They agree on its sign, and span 0.67 eV (6% of ωB97M-V's).", "of_which_eV": {"zero-point": -0.12, "spin–orbit": 0.02}}]}], "notes": ["In ωB97M-V the lowest dissociative ionisation here is e⁻ + FeI2(CO)4 → FeI(CO)4⁺ + I + 2 e⁻, at 9.60 eV. It's the lowest in the other methods too.", "In ωB97M-V the lowest dissociative attachment here is e⁻ + FeI2(CO)4 → FeI2(CO)3⁻ + CO, at -2.11 eV. Another is lower in B2GP-PLYP-D3(BJ)."]}, "structures": [{"species": "FeI2(CO)4", "spin": "singlet", "spins_relaxed": ["singlet", "triplet", "quintet"], "starts_relaxed": {"by the learned potential": 30, "by DFT": 5}, "in_ωB97X-D3(BJ)": {"parts": [{"part": "Fe", "count": 1, "Hirshfeld_charge_e": -0.06}, {"part": "I", "count": 2, "distances_Å": {"Fe–I": 2.569}, "Hirshfeld_charge_e": -0.17}, {"part": "CO", "count": 4, "distances_Å": {"Fe–C": 1.859}, "Hirshfeld_charge_e": 0.1}], "angles_degrees": {"C–Fe–C": [90, 180], "C–Fe–I": [90], "I–Fe–I": [180]}, "zero_point_energy_eV": 0.993, "atoms_Å": "Fe 0.000 0.000 0.000; I -0.508 -0.136 2.514; I 0.508 0.135 -2.514; C 0.282 -1.837 -0.044; O 0.451 -2.949 -0.071; C 1.801 0.269 0.376; O 2.891 0.431 0.603; C -1.800 -0.269 -0.376; O -2.891 -0.431 -0.602; C -0.282 1.837 0.044; O -0.451 2.949 0.073"}}, {"species": "FeI2(CO)4⁺", "spin": "doublet", "⟨S²⟩_in_ωB97M-V": 0.75, "spins_relaxed": ["doublet", "quartet", "sextet"], "starts_relaxed": {"by the learned potential": 48, "by DFT": 6}, "in_ωB97X-D3(BJ)": {"parts": [{"part": "Fe", "count": 1, "Hirshfeld_charge_e": -0.01, "Hirshfeld_spin": 0.03}, {"part": "I", "count": 2, "distances_Å": {"Fe–I": 2.571}, "Hirshfeld_charge_e": 0.17, "Hirshfeld_spin": 0.48}, {"part": "CO", "count": 2, "distances_Å": {"Fe–C": 1.852}, "Hirshfeld_charge_e": 0.18, "Hirshfeld_spin": 0.01}, {"part": "CO", "count": 2, "distances_Å": {"Fe–C": 1.889}, "Hirshfeld_charge_e": 0.16, "Hirshfeld_spin": 0.0}], "angles_degrees": {"C–Fe–C": [92, 97, 173], "C–Fe–I": [87, 95, 167, 168], "I–Fe–I": [72]}, "zero_point_energy_eV": 0.997, "atoms_Å": "Fe 0.000 0.000 0.000; I 0.552 -0.834 -2.368; I 0.033 -2.570 0.064; C 0.064 1.799 -0.435; O 0.107 2.881 -0.726; C -1.823 -0.125 -0.477; O -2.899 -0.222 -0.775; C 1.855 -0.057 0.351; O 2.957 -0.112 0.544; C -0.408 0.206 1.795; O -0.654 0.302 2.885"}}, {"species": "FeI2(CO)4⁻", "spin": "doublet", "⟨S²⟩_in_ωB97M-V": 0.78, "spins_relaxed": ["doublet", "quartet"], "starts_relaxed": {"by the learned potential": 32, "by DFT": 5}, "in_ωB97X-D3(BJ)": {"parts": [{"part": "Fe", "count": 1, "Hirshfeld_charge_e": -0.09, "Hirshfeld_spin": 0.96}, {"part": "I", "count": 1, "distances_Å": {"Fe–I": 3.105}, "Hirshfeld_charge_e": -0.52, "Hirshfeld_spin": 0.1}, {"part": "I", "count": 1, "distances_Å": {"Fe–I": 2.935}, "Hirshfeld_charge_e": -0.47, "Hirshfeld_spin": 0.07}, {"part": "CO", "count": 4, "distances_Å": {"Fe–C": 1.856}, "Hirshfeld_charge_e": 0.02, "Hirshfeld_spin": -0.04}], "angles_degrees": {"C–Fe–C": [90, 178, 179], "C–Fe–I": [89, 91], "I–Fe–I": [180]}, "zero_point_energy_eV": 0.951, "atoms_Å": "Fe 0.000 0.000 0.000; I -0.707 -0.083 3.022; I 0.665 0.075 -2.858; C 0.233 -1.841 0.041; O 0.375 -2.965 0.060; C 1.787 0.236 0.442; O 2.880 0.381 0.702; C -1.798 -0.238 -0.397; O -2.893 -0.383 -0.645; C -0.246 1.840 0.015; O -0.394 2.963 0.019"}}], "notes_on_the_results": {"doubts": ["ωB97M-V lies 0.32 eV outside the other functionals' range for e⁻ + FeI2(CO)4 → FeI(CO)4⁻ + I (and over 0.3 eV for 1 more threshold), so the main value is unsure. In smaller compounds of transition metals where it did so, CCSD(T) usually lay towards the others.", "The double hybrid lies 1.56 eV outside the other functionals' range for e⁻ + FeI2(CO)4 → FeI(CO)4⁻ + I. Either side may be wrong, as where one determinant describes a species badly.", "The spin–orbit shift, which is only rough for a transition metal's ions, is 0.49 eV for e⁻ + FeI2(CO)4 → FeI(CO)4 + I⁺ + 2 e⁻ (and over 0.3 eV for 1 more threshold).", "The methods disagree on the spin of FeI2(CO)3: the singlet is lower in r²SCAN-D4 and B2GP-PLYP-D3(BJ), by up to 0.29 eV. The relaxed FeI2(CO)3 is taken as the triplet in every method.", "The quintet of FeI2(CO)3 lies too close to its triplet to be sure of its spin.", "The methods disagree on the spin of FeI2(CO)3⁺: the quartet is lower in ωB97M-V, by up to 0.06 eV. The relaxed FeI2(CO)3⁺ is taken as the doublet in every method.", "The sextet of FeI2(CO)3⁺ lies too close to its doublet to be sure of its spin.", "In ωB97M-V, FeI2(CO)3⁺ is a mixture of spins (⟨S²⟩ is 1.76, against 0.75 for a pure doublet), and no energy is corrected for that.", "The run of FeI2(CO)3⁺ with spin–orbit coupling didn't converge in its own spin, so its values lack that shift.", "In the reference determinant of B2GP-PLYP-D3(BJ), FeI2(CO)4⁺ at the neutral's structure is a mixture of spins (⟨S²⟩ is 1.02, against 0.75 for a pure doublet), which makes B2GP-PLYP-D3(BJ) less sure."]}, "run_times": ["search over shapes, conformers and spins, with the learned potential OrbMol-v2, 3 runs (9 to 11 atoms): 30 to 50 s each on 4 vCPUs (AMD EPYC).", "ωB97X-D3(BJ) relaxations of a neutral species, with its vibrations, and its single points in four functionals and with spin–orbit coupling, and its ions at that structure, its Hartree–Fock orbitals and its dipole in small fields, in PySCF (11 atoms): 3,017 s on 16 vCPUs (AMD EPYC).", "search over the ions' shapes, conformers and spins, with the learned potential OrbMol-v2, 3 runs (9 to 11 atoms): 51 to 103 s each on 4 vCPUs (AMD EPYC).", "ωB97X-D3(BJ) relaxations of a cation, with its vibrations, and its single points in four functionals and with spin–orbit coupling, in PySCF (11 atoms): 2,401 s on 16 vCPUs (AMD EPYC).", "ωB97X-D3(BJ) relaxations of an anion, with its vibrations, and its single points in four functionals and with spin–orbit coupling, in PySCF (11 atoms): 8,194 s on 16 vCPUs (AMD EPYC).", "ωB97X-D3(BJ) relaxations of an anion, with a single point in ωB97M-V, in PySCF (11 atoms): 1,077 s on 8 vCPUs (AMD EPYC).", "ωB97X-D3(BJ) relaxations of a neutral species, with its vibrations, and its single points in four functionals and with spin–orbit coupling, and its ions at that structure, its Hartree–Fock orbitals and its dipole in small fields, in PySCF, 2 runs (9 to 10 atoms): 2,703 to 5,193 s each on 8 vCPUs (AMD EPYC).", "ωB97X-D3(BJ) relaxations of a cation, with its vibrations, and its single points in four functionals and with spin–orbit coupling, in PySCF, 2 runs (9 to 10 atoms): 4,413 to 7,876 s each on 8 vCPUs (AMD EPYC).", "ωB97X-D3(BJ) relaxations of an anion, with its vibrations, and its single points in four functionals and with spin–orbit coupling, in PySCF, 2 runs (9 to 10 atoms): 3,471 to 6,275 s each on 8 vCPUs (AMD EPYC).", "ωB97X-D3(BJ) relaxations of a neutral species, with its vibrations, and its single points in four functionals and with spin–orbit coupling, and its ions at that structure, its Hartree–Fock orbitals and its dipole in small fields, in PySCF, 2 runs (1 to 2 atoms): 21 to 43 s each on 4 vCPUs (AMD EPYC).", "ωB97X-D3(BJ) relaxations of a cation, with its vibrations, and its single points in four functionals and with spin–orbit coupling, in PySCF, 2 runs (1 to 2 atoms): 26 to 61 s each on 4 vCPUs (AMD EPYC).", "ωB97X-D3(BJ) relaxations of an anion, with its vibrations, and its single points in four functionals and with spin–orbit coupling, in PySCF (1 atoms): 39 s on 4 vCPUs (AMD EPYC).", "ωB97X-D3(BJ) relaxations of an anion, in PySCF (2 atoms): 14 s on 4 vCPUs (AMD EPYC)."]}